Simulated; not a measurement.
{"formula": "Tl2WOCl5", "space_group": "I4mm", "property": "band gap", "method": {"name": "HSE06, without phonons or spin–orbit coupling", "program": "dft", "known_error": "In our one test on a magnet of a 4d or 5d metal HSE06's gap was about 2 eV wider than the measured one, and in 44 magnetic insulators of 3d metals it missed by 0.7 eV on average."}, "notes": ["Whether the gap is direct is judged in the zone of the magnetic cell, which is twice as large as the crystal's primitive cell and folds its bands.", "Spin–orbit coupling, which is left out, may narrow this gap.", "In our tests on 202 insulators with thallium, it took 0.15 eV off the gap in the median, and up to 1.0.", "An atomic sphere holds only a third to three quarters of a 4d or 5d ion's spin.", "The remaining notes are on the crystal's structure and ground state.", "The magnetic orders were compared without spin–orbit coupling, which is strong on W, and can change which is lowest.", "r²SCAN+U+rVV10 can choose the wrong magnetic order, or give one to a crystal that really has none.", "A U can give moments to a compound with one d electron that really has none, as it does the metal SrVO₃, and VO₂, whose ions really pair."], "caution": "The crystal's structure or ground state is in some doubt; see the notes after the results.", "values": {"band_gap_eV": 2.48, "gap_type": "indirect", "least_direct_gap_eV": 2.63, "band_gap_with_spin_orbit_eV": null, "sizes_of_the_largest_moments_within_atomic_spheres_μB": {"W": 0.31}}, "structure": {"cell": {"a": 6.907, "c": 9.437}, "sites": [["Tl", "4b", 0, 0.5, 0], ["W", "2a", 0, 0, 0.2301], ["O", "2a", 0, 0, 0.0493], ["Cl", "2a", 0, 0, 0.4977], ["Cl", "8c", 0.2447, 0.2447, 0.2551]], "relaxed_in": "r²SCAN+U+rVV10 (U = 3 eV on W)", "starting_structure": "a calculated one from the Alexandria database"}, "ground_state": {"method": "r²SCAN+U+rVV10", "program": "dft", "energy_above_hull_meV_per_atom": 14, "band_gap_eV": 2.73, "band_gap_with_spin_orbit_eV": 2.62, "magnetic_order": "antiferromagnetic"}, "notes_on_the_results": {"notes": ["HSE06 with spin–orbit coupling isn't set up here for magnets. The change that the coupling makes in r²SCAN+U+rVV10 would leave a gap of 2.38 eV, but what it does to this partly filled shell there needn't hold in HSE06.", "The remaining notes are on the crystal's structure and ground state.", "The gap in r²SCAN+U+rVV10 may be too narrow, but a U on Mo or W can also open a gap in a crystal that is really a metal."]}, "run_times": {"this_property": ["HSE06 single point with band energies (18 atoms, 3×3×3 k-mesh, bands at 6 k-points, spin-polarised): 95 s on 16 vCPUs (Intel Xeon).", "HSE06 single point with band energies (18 atoms, 3×3×3 k-mesh, bands at 6 k-points, spin-polarised): 39 s on 32 vCPUs (Intel Xeon).", "PBEsol+U single point, 2 runs (18 atoms, 8 k-points, spin-polarised): 15 to 17 s each on 4 vCPUs (Intel Xeon).", "PBEsol+U search for the lowest filling of the orbitals (18 atoms, 8 k-points, spin-polarised, light settings): 20 s on 4 vCPUs (Intel Xeon).", "Together these used 50 vCPU-minutes."]}}